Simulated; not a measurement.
{"formula": "CuGaSe2", "space_group": "I-42d", "property": "the elastic constants, and the bulk, shear and Young's moduli", "method": {"name": "small strains, starting from the crystal as relaxed in optB88-vdW", "program": "VASP 6.6.1", "run_in": "optB88-vdW", "as_run": ["VASP strained the relaxed crystal, in optB88-vdW."], "in_general": "The cell is strained slightly along each independent direction, its atoms are relaxed, and the elastic constants are read from the stresses, in the ground state's own method and magnetic order. The moduli are Hill's means for a dense polycrystal at 0 K. They say how a perfect crystal gives at first, and nothing of when it yields or breaks. Our DFT code, VASP or ABINIT gives the forces and stresses, and our own scripts fit the constants to them. Outside our DFT code they also relax the atoms, and they correct VASP's stress for its cutoff."}, "notes": ["VASP strained the relaxed crystal, in optB88-vdW."], "structure": {"cell": {"a": 5.677, "c": 11.255}, "sites": [["Cu", "4a", 0, 0, 0], ["Ga", "4b", 0, 0, 0.5], ["Se", "8d", 0.244, 0.25, 0.125]], "relaxed_in": "optB88-vdW", "starting_structure": "a measured one from the Crystallography Open Database"}, "values": {"bulk_modulus_in_GPa": 61, "shear_modulus_in_GPa": 27, "Young's_modulus_in_GPa": 71}, "notes_on_the_results": {"notes": ["Elastic constants in GPa (atoms relaxed under strains of about 2%, x along a and y in the plane of a and b): C₁₁ = 83.9, C₁₂ = 50.1, C₁₃ = 49.8, C₃₃ = 82.8, C₄₄ = 37.5, C₆₆ = 37.9.", "A polycrystal, by Hill's mean: bulk modulus 61.1 GPa, shear modulus 27.2 GPa, Young's modulus 71.2 GPa, Poisson's ratio 0.31."]}, "run_times": {"this_calculation": ["The learned potential PET-OMat, finite-difference Hessian to precondition DFT's relaxation, 4 runs (8 atoms): 7 to 9 s each on 4 vCPUs, summing to 30 s.", "VASP, optB88-vdW relaxation in a fixed cell for the elastic constants, 4 runs (8 atoms, 12×12×12 k-mesh, 3 steps): 11 to 30 min each on 16 vCPUs, summing to 80 min.", "Together these used 21 vCPU-hours."]}}